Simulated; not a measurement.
{"what": "One Cl atom of 25 eV hits bare amorphous InGaZnO₄, along the normal, as an ion from a plasma would", "aimed_at": "a point 0.1 Å from the highest In atom", "series": "Other records change one of the energy, the projectile, the angle, the aim and the surface.", "method": "Born–Oppenheimer dynamics on r²SCAN forces from plane-wave PAW DFT in VASP, at a cutoff of 400 eV, with the PAW files O_GW_new, Zn_GW, In_d_GW, Ga_d_GW, H_GW and Cl_h, the Γ point, Gaussian smearing of 0.08 eV and no dipole correction. Our script moved the atoms by velocity Verlet, with a varying time step. The slab was relaxed in r²SCAN, to forces of 0.04 eV/Å, and starts at rest, with no thermal or zero-point motion. The Cl arrives as a neutral atom with 25 eV far from the surface, and stands for an ion that has been neutralised on its way in. It starts spin-polarised, and the total spin is free to change. The atoms at the slab's back are on weak springs, with friction and a mass of at least 16 daltons, so that they take up the shock as a deep solid would. Atoms over 6.1 Å to the side of the first contact have a weaker friction, which takes up what would have spread sideways, unless the projectile has touched them or they're off their sites. Spin-polarised states are tried as atoms come loose. They're also tried every 70 steps while a bond is broken. From 83 fs on, up to 32 more trials come every four steps while a recoil of B, C, N, O, S, Se, Mo or W that has been torn from its bonds has no moment, or has come back with a high spin (when a lower one is tried), and up to 20 of them every ten steps while a bond is broken and there's no spin. A torn recoil counts as loose. If a trial's state is lower, and the atom or group that gains the moment is loose, that gets the difference back as motion, having been pulled back by too high a state. Otherwise the difference is lost. Whatever comes clear of the slab is taken out of the cell, and its energy is corrected for the rest of its way by calculating it and the slab apart. The run ends 60 fs after the last atom had 1 eV or was on its way out, or at a limit of time or steps. It goes on for up to 510 fs after the hardest collision while a halogen, or a projectile heavier than He, is driven in and most of the energy is potential, since it may then rebound. This one first stopped at 217 fs, and was continued in case a displaced atom had been slow only at its turning point. If a bond has changed, an atom other than H is over 2 Å from its place, or the slab has gained or lost an atom, it's then relaxed with its back held, which is a sudden quench. But this flight was stopped early, at 240 fs, and wasn't relaxed, so its greatest and closest values are those up to then. Any relaxation among its runs was at its first stop, and was set aside.", "surface": "The slab was cut from a glass that the learned potential PET-MAD-S 1.6 quenched from the melt, and that r²SCAN+rVV10 relaxed to zero stress. Its lower part is held, and carries three split water molecules. That potential placed the water, and annealed the slab, and r²SCAN+rVV10 then chose among several forms. This is one patch of 1.2 nm² of one glass, whose sites differ from each other and from other patches'. For this impact it was repeated sideways, to 2 times the area. The cell is Ga₂₄In₂₄Zn₂₄O₁₀₂H₁₂, over 233 Å², and 11.4 Å thick. Here only 40 atoms count as its back, and the rest are free.", "known_errors": "This is one trajectory, and no yield or mean. The first collision changes smoothly with the aim and the energy, but what leaves and what damage stays can change wholly with a shift of a few tenths of an Å, as a real surface's vibrations would bring. The surface is undamaged, where one under a plasma is soon disordered. The electrons stay in their ground state, so an ion's neutralisation energy and any heating of the electrons are left out. Along the part of its path that lies no more than 1 Å outside the slab, Lindhard and Scharff's formula puts the projectile's loss to them at 0.5 eV (2% of its energy), which is only a rough guide for so slow an atom. The usual cells' sizes and frictions were tested with the learned potential NEP89 and a ZBL repulsion, on 780 impacts of Ar at 25 to 75 eV on 13 surfaces, against cells of about 800 to 1,500 atoms, which for the amorphous ones were wider but no deeper. The projectile's fate was the same in 97%, and the energy that it kept differed by a mean 0.4% of the impact's. Where either cell lost an atom off its top, both lost as many in about 70%. The counts of broken bonds differed by 28% of their mean. This sort of impact hasn't been checked against measurements.", "doubts": ["Some of these results are doubtful; see the notes after them."], "depths": "Depths count down from the host's top, which is the highest atom of its own elements in the slab at rest, outside any loose molecule, and are negative above that. Bonds are judged by distance.", "first_atoms_near_the_line_of_flight_in_r²SCAN": [{"atom": "O", "depth_Å": 0.0, "off_the_line_by_Å": 1.69, "bonded_to": "1 Ga and 1 In", "its_shortest_bond_Å": 1.78, "Bader_charge_e": -1.15}, {"atom": "In", "depth_Å": 1.18, "off_the_line_by_Å": 0.1, "bonded_to": "4 O", "its_shortest_bond_Å": 1.98, "Bader_charge_e": 1.8}, {"atom": "O", "depth_Å": 0.99, "off_the_line_by_Å": 1.87, "bonded_to": "1 Ga and 1 In", "its_shortest_bond_Å": 1.78, "Bader_charge_e": -1.18}, {"atom": "O", "depth_Å": 2.4, "off_the_line_by_Å": 1.75, "bonded_to": "2 In and 1 Zn", "its_shortest_bond_Å": 1.85, "Bader_charge_e": -1.24}], "outcome_in_r²SCAN": "The Cl is reflected, and keeps 5.96 eV (23.9% of its energy). Nothing else leaves within 240 fs. The computing time ran out before the impact was over, so the slab wasn't relaxed.", "the_trajectory_in_r²SCAN": {"fs": 240, "steps": 127, "the_projectile's_greatest_depth_Å": -0.25, "its_closest_approaches_Å": {"Ga": 3.28, "In": 1.52, "O": 1.86}, "what_came_clear": [{"what": "Cl", "through": "the top", "clear_after_fs": 64, "kinetic_energy_far_away_eV": 5.96, "degrees_from_the_normal": 13, "turned_by_degrees": 167, "cost_of_the_rest_of_its_way_when_taken_out_eV": 0.4}], "greatest_kinetic_energy_of_one_of_the_slab's_atoms_eV": {"O": {"in_the_trajectory": 2.21, "from_a_head-on_collision_of_two_free_atoms": 21.43}, "In": {"in_the_trajectory": 14.25, "from_a_head-on_collision_of_two_free_atoms": 18.03}, "Ga": {"in_the_trajectory": 0.76, "from_a_head-on_collision_of_two_free_atoms": 22.35}, "Zn": {"in_the_trajectory": 0.83, "from_a_head-on_collision_of_two_free_atoms": 22.8}}, "where_the_energy_is_at_the_end_eV": {"the_motion_of_all_that_left": 5.96, "the_motion_of_all_that_stayed": 5.59, "potential_energy": 12.32, "taken_up_by_friction": 1.26, "lost_by_the_total's_error": -0.13}, "some_steps": {"columns": ["fs", "the projectile's depth, Å", "its kinetic energy, eV", "its nearest atom, Å", "the slab's kinetic energy, eV", "the potential energy, eV"], "rows": [[0.8, -2.91, 25.17, "O 3.37", 0.0, -0.17], [6.1, -2.28, 25.38, "O 2.84", 0.0, -0.38], [11.5, -1.65, 25.56, "O 2.35", 0.01, -0.57], [16.9, -1.02, 24.19, "O 1.98", 0.08, 0.72], [24.1, -0.33, 5.65, "In 1.55", 2.73, 16.7], [25.4, -0.27, 1.89, "In 1.52", 4.78, 18.47], [37.1, -0.72, 7.18, "In 2.50", 15.6, 2.28], [47.4, -1.33, 6.63, "O 2.89", 13.16, 5.29], [57.8, -1.94, 6.41, "O 3.31", 12.04, 6.62], [98.5, null, null, null, 8.43, 10.72], [222.0, null, null, null, 6.1, 12.06]]}}, "the_hardest_collision": {"about": "The step with the greatest force on the projectile, before anything had left. Its potential energy counts from the slab at rest and the projectile far away, and is a single point in each method on r²SCAN's structures.", "fs": 25.4, "depth_Å": -0.27, "nearest_atom": "In", "distance_Å": 1.52, "r²SCAN_force_eV_per_Å": 74.4, "the_projectile's_kinetic_energy_eV": 1.89, "potential_energy_eV": {"r²SCAN": 18.47, "r²SCAN+rVV10": 18.34, "PBEsol": 17.56, "RPBE": 19.07}, "the_methods'_spread": "1.51 eV, which is 6% of the impact's energy"}, "starting_structure": {"about": "36 atoms at and beneath the first contact, relaxed in r²SCAN. All places are in Cartesian Å, with x and y from the aim, and z from the host's top. The line of flight crosses x = y = 0 at z = -1.18.", "cell": [[-10.511, 10.751, 0.0], [-11.147, -10.751, 0.0], [0.0, 0.0, 25.4]], "r²SCAN_gap_on_these_k-points_eV": 2.0, "atoms": ["O -1.50 0.78 0.00", "O -2.44 3.76 -0.95", "O 1.87 0.12 -0.99", "In -0.09 -0.03 -1.18", "Ga -2.11 1.94 -1.21", "Ga -4.30 3.71 -1.34", "O -4.01 1.84 -1.58", "Zn -1.23 4.95 -1.62", "Zn -1.54 -5.81 -1.62", "O 0.15 -5.13 -1.79", "O 0.47 5.62 -1.79", "O -3.46 -1.15 -2.03", "Zn -3.85 -2.99 -2.03", "O -0.68 -1.61 -2.40", "Ga -4.58 0.28 -2.41", "Zn -0.43 -3.44 -2.44", "O 4.51 -0.21 -2.57", "Ga 2.65 0.15 -2.59", "O -0.84 1.59 -2.60", "O -2.51 -4.27 -2.61", "Zn 1.52 -5.41 -3.12", "O 2.31 -1.43 -3.59", "In 4.35 -1.93 -3.80", "In -2.19 -1.06 -3.81", "O 2.20 1.46 -3.82", "O -3.83 0.30 -4.15", "O 0.50 -3.59 -4.20", "In 0.30 2.25 -4.23", "O 1.17 4.19 -4.57", "Ga 0.88 -1.83 -4.69", "O -2.85 -2.80 -4.96", "O -0.53 -0.60 -5.02", "Zn 3.63 1.45 -5.13", "O -2.43 2.41 -5.27", "O 0.16 2.05 -6.28", "In -1.46 0.74 -6.59"]}, "notes_on_the_results": {"doubts": ["The run reached its limit of computing time at 240 fs, so more might yet have happened."]}, "run_times": ["r²SCAN relaxation in VASP, 2 runs (186 atoms): 4,363 to 9,011 s each on 32 vCPUs (AMD EPYC).", "single points of a free atom or molecule in VASP, in several spin states (r²SCAN) (1 atoms): 28 s on 16 vCPUs (AMD EPYC).", "a leg of a r²SCAN trajectory in VASP, 14 runs (187 atoms): 6,109 to 21,572 s each on 32 vCPUs (AMD EPYC, Intel Xeon).", "r²SCAN relaxation in VASP, after an impact, 3 runs (186 atoms): 20,429 to 33,530 s each on 32 vCPUs (AMD EPYC, Intel Xeon).", "single points in VASP (r²SCAN, r²SCAN+rVV10, PBEsol, RPBE), 2 runs (186 to 187 atoms): 1,738 to 2,185 s each on 32 vCPUs (AMD EPYC, Intel Xeon).", "single points of a free atom or molecule in VASP, in several spin states (r²SCAN, r²SCAN+rVV10, PBEsol, RPBE) (1 atoms): 68 s on 16 vCPUs (AMD EPYC).", "r²SCAN single point in VASP, with Bader's charges by critic2 (186 atoms): 1,355 s on 32 vCPUs (AMD EPYC)."]}